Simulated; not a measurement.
{"formula": "SrAg2SiS4", "space_group": "I222", "property": "point defect", "of": {"defect": "Si vacancy"}, "method": {"name": "r²SCAN supercell at one k-point, searched from several starting structures in PBEsol, corrected for its size, and set against HSE06's band edges", "program": "VASP 6.6.1, with our DFT code for the band edges and the permittivity, and pydefect 0.10.1 for the correction"}, "notes": ["Charges from +2 to −4 were calculated, in a supercell of 48 atoms whose images lie 10.2 Å apart. There, at one mean-value k-point, away from Γ, VASP relaxed 31 defect structures with PBEsol, and then, with r²SCAN, the best at each charge that the defect held. A relaxation stops, often at its first step in the second functional, once it is predicted to gain under 4 meV more in the first or 8 meV in the second, and that gain is counted. One that runs out of steps may have up to 50 meV left. The size correction (after Kumagai and Oba) uses a static permittivity of 10.4 to 14.7 by axis.", "At a charge of −2 or above, the vacancy's holes can bond the anions around it in many ways. So further starting structures brought those anions together, or moved one towards the empty site. The most promising new structures, if any, were also relaxed in r²SCAN, and count where it finds them clearly lower. A still lower one isn't ruled out.", "The remaining notes are on the crystal's structure and ground state.", "r²SCAN puts Cu's and Ag's filled d levels too high, so such a compound's gap is typically 0.6 to 1.1 eV too narrow, and can close."], "caution": "Some of these results are doubtful; see the notes after them.", "structure": {"cell": {"a": 6.747, "b": 6.841, "c": 7.626}, "sites": [["Ag", "4i", 0, 0, 0.2966], ["Sr", "2b", 0.5, 0, 0], ["Si", "2d", 0, 0.5, 0], ["S", "8k", 0.1827, 0.3164, 0.8422]], "relaxed_in": "r²SCAN", "starting_structure": "a calculated one, made by putting other elements into a structure from the Materials Project or the Crystallography Open Database and relaxing it with the learned potential PET-OMat"}, "values": {"host_band_gap_eV": 1.71, "stable_charges": [0, -2, -4], "transition_levels": [{"charges": "0/-2", "above_valence_band_eV": 0.33, "below_conduction_band_eV": 1.38}, {"charges": "-2/-4", "above_valence_band_eV": 1.01, "below_conduction_band_eV": 0.7}], "formation_energy_with_fermi_level_at_valence_band_top_eV": {"+2": 2.38, "+1": 2.16, "0": 1.94, "-2": 2.59, "-3": 4.08, "-4": 4.61}, "formation_energy_with_fermi_level_in_mid_gap_eV": 0.88, "growth_for_these_energies": {"favours_the_defect": "most", "chemical_potentials_from_elements_at_0_K_eV": {"Si": -2.76}, "in_equilibrium_with": ["solid Ag₈SiS₆ from the Materials Project", "solid Sr₂SiS₄ from the Materials Project", "solid AgS₂ (structure by analogy)"]}, "opposite_growth": {"chemical_potentials_from_elements_at_0_K_eV": {"Si": -1.0}, "in_equilibrium_with": ["elemental Ag", "solid Sr₂SiS₄ from the Materials Project", "solid SrSi₂S₅ from our own calculations"], "adds_to_formation_energy_eV": 1.76}}, "ground_state": {"method": "r²SCAN", "program": "our DFT code", "energy_above_hull_meV_per_atom": 0, "magnetic_order": "none"}, "notes_on_the_results": {"notes": ["Aligned by the mean electrostatic potential, HSE06's valence-band top lies 0.43 eV below r²SCAN's, and its conduction-band bottom 0.15 eV above r²SCAN's, whose gap is 1.13 eV with the supercell's settings. Unless it is said below, a deep level stays put while those edges move, so its depth changes by that edge's shift.", "The level (0/−2) takes more than one electron at once (negative U), and there the charge −1 lies 0.16 eV higher by a hydrogen-like estimate. The level (−2/−4) takes more than one electron at once (negative U), and there the charge −3 lies 0.48 eV higher. No positive state was found to be stable in the gap (though the crossing (+1/0) lies only 0.22 eV inside the valence band).", "At a charge of −4, its 4 nearest S (at first 2.13 Å away) move about 0.15 Å outwards. At a charge of −2, one Ag atom nearby moves 1.0 Å towards the site, and then has 5 S at 2.58 to 3.09 Å and 1 Ag at 2.88 Å, while one other Ag atom moves 0.5 Å, and two S have formed a bond of 2.12 Å. At a charge of 0, one S atom nearby moves 1.1 Å towards the site, and then has 2 S at 2.08 to 2.11 Å, while 2 other S atoms move 0.6 to 0.7 Å.", "At a charge of +2 it or the atoms near it can rearrange, but the best such structure that was found misses being stable by 0.45 eV where it comes nearest: one S atom nearby moves 2.0 Å, into the empty site, and then has 3 S at 2.06 to 2.11 Å.", "The following capture's numbers are only for information, and aren't settled, since its level may in truth be shallow. At a charge of −3 the defect can capture an electron from the conduction-band bottom, which frees 1.18 eV. The atoms then move, by 3.4 amu^½ Å in mass-weighted distance, and give 0.28 eV to phonons, so the emission peaks at 0.90 eV. Of that relaxation, 0.23 eV is the correction for the cell's size, mostly for the ions' polarisation beyond it. The motion and its forces are only those within the cell. They relax too little within the cell for the phonons' energy to be told from noise, but by a classical estimate the band is 0.28 eV wide at half its height at 300 K. As it came, that energy is 26 meV, for a Huang–Rhys factor of 10.6, which is only for information. The two states' parabolas cross 0.74 eV up, which is the classical barrier to capture without light. Any error in HSE06's gap passes into these energies. This capture is at the level (−3/−4), 0.53 eV above the valence-band top and 1.18 eV below the conduction-band bottom. That isn't among the levels above, since the state at a charge of −3 misses being stable by 0.48 eV where it comes nearest. In that state, with one unpaired electron, its 4 nearest S (at first 2.13 Å away) move by 0.1 to 0.3 Å outwards.", "With the Fermi level less than 0.56 eV below the conduction-band bottom its energy is below zero, so it would form until it had pushed the Fermi level back.", "The size correction reaches 3.3 eV, so the energy at a charge of −3 and −4 is less sure. Only the nearest neighbours are listed, so longer bonds may be left out."], "on_the_method": {"known_error": "This sort of defect wasn't checked systematically, but donors' levels deeper than 0.1 eV were 0.4 eV from measured ones on average, and anion vacancies' 0.6 eV; formation energies were 0.5 eV off for Schottky and Frenkel pairs, nearly all in halides, and a like calculation of neutral oxygen vacancies was 0.8 eV off."}}, "run_times": {"this_property": ["Our DFT code, r²SCAN single point (8 atoms, 4×4×4 k-mesh): 5 s on 4 vCPUs (AMD EPYC).", "Our DFT code, HSE06 single point (8 atoms, 96 k-points): 4.3 min on 16 vCPUs (AMD EPYC).", "Our DFT code, r²SCAN single point with band energies (8 atoms, 108 k-points, bands at 4 k-points): 11 s on 4 vCPUs (AMD EPYC).", "Our DFT code, r²SCAN DFPT Γ-point phonons, permittivity and Born charges with their ground state (8 atoms, 96 k-points, further k-points of its own for the field's response): 96 s on 4 vCPUs (Intel Xeon Platinum 8488C).", "pydefect, finite-size charge corrections, 29 runs: 2 to 3 s each on 4 vCPUs (AMD EPYC), summing to 65 s.", "Its runs, timed or not, include those on the perfect crystal, and any on an element, but not those behind its hull of competing phases."]}}